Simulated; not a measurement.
{"formula": "AgGaSe2", "space_group": "I-42d", "property": "relaxed structure and ground state", "method": {"name": "r²SCAN+D4", "program": "dft", "in_general": "The crystal is relaxed with density functional theory in a plane-wave PAW code, using r²SCAN+D4, with spin. That is r²SCAN, a meta-GGA functional, with the D4 correction for dispersion forces. DFT starts from a learned potential's guess (PET-MAD or PET-OMat) where that lies near the starting structure, and from the starting structure too where the guess goes far. A few collinear magnetic orders are tried wherever a moment survives, and the relaxation keeps the starting symmetry unless such an order lowers it. All this is at 0 K, for perfectly ordered crystals, without zero-point energy, spin–orbit coupling or a Hubbard U. D4 adds an attraction between pairs of atoms, whose strength goes by their elements, their numbers of neighbours and their estimated charges, and a term for triples. For many elements the pairs' strength can change abruptly with the number of neighbours, which put steps of up to 40 meV per atom in the energies of their measured crystals as we scaled the cells. Such steps turned up with Be, Na, Mg, K, Ca, Cr, Mn, Fe, Co, Ni, Rb, Sr, Tc, Ru, Pd, In, Sn, Cs, Ba, Eu, Re, Os, Tl and Pb, though seldom with some of them. Smaller ones, of up to about 7 meV per atom, also turned up with some of the other elements, most often Mo and W."}, "values": {"volume_Å3_per_atom": 24.54, "density_g_per_cm3": 5.68, "formation_energy_eV_per_atom": -0.528, "band_gap_eV": 0.88, "least_direct_gap_eV": 0.88, "magnetic_order": "none"}, "structure": {"cell": {"a": 5.992, "c": 10.934}, "sites": [["Ag", "4a", 0, 0, 0], ["Ga", "4b", 0, 0, 0.5], ["Se", "8d", 0.2818, 0.25, 0.125]], "relaxed_in": "r²SCAN+D4", "starting_structure": "a measured one from the Crystallography Open Database", "before_relaxation": {"space_group": "I-42d", "cell": {"a": 5.973, "c": 10.88}, "sites": [["Ag", "4a", 0, 0, 0], ["Ga", "4b", 0, 0, 0.5], ["Se", "8d", 0.27, 0.25, 0.125]]}}, "measured": ["Measured at an unlisted temperature: a = 5.973 Å and c = 10.880 Å (Hahn et al., Zeitschrift für anorganische und allgemeine Chemie, 1953; COD 1509351). The relaxed volume is 1.1% larger. In the measured cell, the relaxed fractional coordinates put every atom within 0.07 Å of its measured place."], "notes_on_the_results": {"notes": ["Relaxed AgGaSe₂: space group I-42d, 8 atoms in the primitive cell, 24.54 Å³ per atom, 5.68 g/cm³", "Neighbours: Ag has 4 Se at 2.64 Å [AgSe₄ tetrahedron, angles 106 to 118°]. Ga has 4 Se at 2.41 Å [GaSe₄ tetrahedron]. Se has 2 Ga at 2.41 Å and 2 Ag at 2.64 Å.", "Formation energy: −0.528 eV per atom, from fcc Ag (space group Fm-3m), α-Ga (space group Cmce) and trigonal Se (space group P3_121).", "Magnetism: no moments survive from a start with parallel spins.", "Band gap (r²SCAN+D4): 0.88 eV, direct, at Γ."]}, "run_times": {"this_calculation": ["r²SCAN+D4 single point, 3 runs (8 atoms): from 11 s (200 k-points) to 25 s (75 k-points, spin-polarised) on 4 vCPUs (Intel Xeon), summing to 56 s.", "r²SCAN+D4 relaxation (8 atoms, 5×5×5 k-mesh, 4 steps): 28 s on 4 vCPUs (Intel Xeon).", "r²SCAN+D4 single point with band energies, 2 runs (8 atoms, 147 k-points): 26 s (bands at 70 k-points) and 29 s (bands at 3 k-points) on 4 vCPUs (Intel Xeon).", "Together these used 9.3 vCPU-minutes."]}}